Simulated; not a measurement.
{"formula": "Rh5IrPt4", "space_group": "P4/mmm", "property": "plasma frequency and Fermi velocity", "method": {"name": "r²SCAN", "program": "The DFT code and BoltzTraP2 26.3.1", "known_error": "In our tests on 28 metals, its plasma frequencies missed the measured ones by 13% in the median and were mostly too high, most of all in the magnets Fe and FeSn, at 1.7 and 2.6 times the measured."}, "notes": ["BoltzTraP2 interpolated the bands from 6300 irreducible k-points. The sums over the Fermi surface are at 300 K, without spin–orbit coupling. The plasma frequency is Drude's, unscreened. All electrons are taken to have one mean free path λ, which isn't calculated. Correlations that make electrons heavier are left out.", "These are the figures of the magnetic order that is given, and can change much with that order."], "caution": "The crystal's structure or ground state is in some doubt; see the notes after the results.", "values": {"plasma_frequency_eV": 6.87, "rms_fermi_velocity_1e5_m_per_s": 4.41, "resistivity_times_mean_free_path_1e-16_ohm_m2": 5.11, "lowest_plasma_frequency_eV": 5.72, "highest_plasma_frequency_eV": 7.37, "resistivity_times_mean_free_path_along_best_axis_1e-16_ohm_m2": 4.35, "resistivity_times_mean_free_path_along_worst_axis_1e-16_ohm_m2": 7.87, "spin_polarisation_of_current_percent": -11}, "structure": {"cell": {"a": 2.725, "c": 19.418}, "sites": [["Rh", "1a", 0, 0, 0], ["Rh", "2g", 0, 0, 0.2006], ["Rh", "2g", 0, 0, 0.4045], ["Ir", "1d", 0.5, 0.5, 0.5], ["Pt", "2h", 0.5, 0.5, 0.1003], ["Pt", "2h", 0.5, 0.5, 0.3015]], "relaxed_in": "r²SCAN", "starting_structure": "a calculated one from the Alexandria database"}, "ground_state": {"method": "r²SCAN", "program": "dft", "energy_above_hull_meV_per_atom": 8, "magnetic_order": "ferrimagnetic", "kind_of_order_is_decided_in_this_method": false}, "notes_on_the_results": {"notes": ["The plasma frequency is 7.37 eV in the ab plane and 5.72 along c, with a root mean square of 6.87.", "The resistivity times λ is 4.35 × 10⁻¹⁶ Ω m² in the ab plane and 7.87 along c, with a harmonic mean of 5.11.", "The mean plasma frequency is 4.57 eV for the majority spin and 5.12 eV for the minority spin, which add in squares. In these sums the two spins have 0.68 and 0.66 states per eV and atom, with root-mean-square velocities of 4.13 and 4.68 × 10⁵ m/s. With one relaxation time, the current's spin polarisation is 11%, in favour of the minority spin.", "The remaining notes are on the crystal's structure and ground state.", "The magnetic order is undecided, since the lowest states are too close to rank with confidence. DFT often gives a metal weak moments that the real one lacks, so this one's may not be real.", "The moments vanish in a run with spin–orbit coupling, so the magnetic order that is given may exist only without it."]}, "run_times": {"this_property": ["r²SCAN single point with band energies, 35 runs (10 atoms, 676 k-points, spin-polarised): from 18 s (bands at 77 k-points) to 44 s (bands at 320 k-points) on 16 vCPUs (AMD EPYC), summing to 18 min.", "BoltzTraP2, band interpolation and Boltzmann transport, 5 runs (10 atoms): from 12 s (47 bands, 77 irreducible k-points) to 69 s (49 bands, 2,400 irreducible k-points) on 4 vCPUs (Intel Xeon), summing to 2.4 min.", "BoltzTraP2, band interpolation and Boltzmann transport (10 atoms, 49 bands, 6,300 irreducible k-points): 3.8 min on 32 vCPUs (AMD EPYC).", "Together these used 6.9 vCPU-hours."]}}